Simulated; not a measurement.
{"formula": "Sr2Cu(PO4)2", "space_group": "C2/m", "property": "effective masses", "method": {"name": "r²SCAN without spin–orbit coupling or phonons, as the bare bands' conductivity masses, averaged over each edge's carriers at 300 K", "program": "The DFT code and BoltzTraP2 26.3.1"}, "notes": ["A carrier's mass is the harmonic mean over directions.", "The distance to the next band is the least at one k-point, among the states within 0.1 eV of the edge.", "The masses are averaged over magnetic domains.", "The moments are held in their order, which a real crystal may have lost at 300 K. Another order, even of nearly the same energy, can halve or double a heavy mass.", "Values are capped at 50 mₑ. A heavier mass is only rough, and the interpolation's noise can make it far too light.", "The remaining notes are on the crystal's structure and ground state.", "r²SCAN can choose the wrong magnetic order, or give one to a crystal that really has none."], "caution": "Some of these results are doubtful; see the notes after them.", "values": {"electron_mass_mₑ": 12, "electron_masses_by_direction_mₑ": {"along b": 6.1, "at 3° from a": 14, "at 3° from the normal to the ab plane": "over 50"}, "electron_density_of_states_mass_mₑ": 11, "effective_density_of_conduction_states_at_300_K_per_cm3": 8.7e+20, "distance_to_the_next_conduction_band_of_its_spin_eV": 2.83, "hole_mass_mₑ": 9.5, "hole_masses_by_direction_mₑ": {"at 5° from a": 5.2, "along b": 11, "at 5° from the normal to the ab plane": 31}, "hole_density_of_states_mass_mₑ": 9.6, "effective_density_of_valence_states_at_300_K_per_cm3": 7.5e+20, "distance_to_the_next_valence_band_of_its_spin_eV": 0.44}, "structure": {"cell": {"a": 11.536, "b": 5.079, "c": 6.578, "beta": 106.5}, "sites": [["Sr", "4i", 0.3286, 0, 0.2839], ["Cu", "2a", 0, 0, 0], ["P", "4i", 0.3577, 0, 0.7914], ["O", "4i", 0.229, 0, 0.64], ["O", "4i", 0.4511, 0, 0.6696], ["O", "8j", 0.13, 0.2548, 0.0608]], "relaxed_in": "r²SCAN", "starting_structure": "a calculated one from the Open Quantum Materials Database"}, "ground_state": {"method": "r²SCAN", "program": "dft", "energy_above_hull_meV_per_atom": 0, "magnetic_order": "antiferromagnetic"}, "notes_on_the_results": {"notes": ["Electrons: 6.08 mₑ along b, 14.0 at 3° from a and 210 at 3° from the normal to the ab plane, with a harmonic mean of 12.5. Their density-of-states mass, with all bands and valleys, is 10.7 mₑ. At the edge's own wavevector, the next band of its spin lies 4.08 eV higher. Among the states within 0.1 eV of the edge, that vertical distance falls to about 2.83 eV.", "The gap of these bands, 1.88 eV, is well under HSE06's, 4.20, but HSE06 can overstate the gaps of such compounds, so either may be the nearer.", "The magnetic cell is twice as large as the crystal's primitive cell. That folds the bands, so the next band can be the same one, brought from another wavevector.", "The remaining notes are on the crystal's structure and ground state.", "The crystal's relaxation began in space group P-1 with 13 atoms in the primitive cell, and ended within 0.03 Å of the higher symmetry of space group C2/m.", "Without a U, the gap in r²SCAN of a compound with moments on an open d shell can be several times too narrow."], "on_the_method": {"known_error": "We have no test on magnets or on bands as narrow as its electrons' and holes', whose masses depend strongly on the functional, and whose real carriers often hop as small polarons."}}, "run_times": {"this_property": ["r²SCAN single point with band energies, 5 runs (26 atoms, 108 k-points, spin-polarised): from 20 s (bands at 1 k-point) to 68 s (bands at 303 k-points) on 16 vCPUs (AMD EPYC), summing to 4.3 min.", "BoltzTraP2, band interpolation and Boltzmann transport (26 atoms, 4 bands, 348 irreducible k-points): 3 s on 4 vCPUs (AMD EPYC).", "Together these used 69 vCPU-minutes."]}}